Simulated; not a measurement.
{"material": "amorphous Al₀.₆Ta₀.₄O₁.₁₆N₀.₅ on Si", "family": "amorphous insulators on silicon, germanium and other cubic channels", "design": {"channel": "Si", "host": "Al", "guest": "Ta", "share": 0.4, "nitrogen": 0.3}, "what": "one periodic stack of amorphous Al₀.₆Ta₀.₄O₁.₁₆N₀.₅ and Si(001), with two interfaces", "formula": "Al29Ta19N28O65Si88", "method": "A stack is periodic, with two abrupt interfaces on Si(001), and has no native oxide, interlayer, hydrogen or fixed charge. The insulator has just enough extra anions to take the electrons of the faces' cut bonds. The insulator was melted and quenched between the faces by the learned potential PET-MAD, with every mass set to 25 u, under restraints that keep the channel whole, its back bonds free of anions, the anions apart and the film unpolarised. Then r²SCAN relaxed it for up to about eight steps at one k-point, with the channel's inner planes held, and lined up the two sides by the potentials at their atoms. The insulator's edges are medians over 6 cells of the glass alone, which PET-MAD quenched and r²SCAN relaxed. They are from PBE0 with 1/ε∞ of exact exchange, in one snapshot of PET-MAD's zero-point and 300 K vibrations. The channel's edges are HSE06's at r²SCAN's lattice, with the valence edge raised as spin–orbit coupling raises r²SCAN's. The code is our DFT code, but for the channel's lattice and spin–orbit shift and the glass's ε∞, which are VASP's.", "check_against_measurements": {"summary": "This method failed its check, against internal photoemission from one group on 12 channels and photoemission from seven groups on silicon. Between channels, a change in the insulator's conduction edge over the channel's valence edge was 0.68 eV off (root mean square), where 0.5 was allowed and predicting no change gives 0.70. A change of insulator was 0.69 eV off for electrons, against 0.64, and 0.87 for holes, against 0.92. Without silica, both were about twice as far off as predicting no change. Against internal photoemission, the conduction edges of insulators other than silica lay 0.5 eV too low on silicon, on average, and 0.5 eV too high on germanium. Barriers for holes were 0.7 eV too high on average, and Al₂O₃'s and HfO₂'s on silicon 0.9 to 2.3 eV too high. Nine of the alloy channels weren't compared, SiGe among them. The channel's gap, which the barrier for electrons subtracts, is unchecked, as are the density, the permittivity and the bonds.", "properties": {}}, "caveats": ["The potential feels no long-range field, and it sets where the ions near the interface end up, and so the interface's dipole. Melting eight pairs again in r²SCAN moved their mean barriers by up to 0.7 eV, and the standard errors leave that out.", "A stack has a gap if r²SCAN gives it over 0.3 eV at its one k-point. The others are averaged in, and the mean is unsound if they are the majority.", "By our own rule, a cell is partly crystallised if its cations' strongest Bragg peak is over half a perfect crystal's. Glassy ones have 0.15 to 0.4 of it, and some lie between.", "The hybrid's gaps of these glasses can miss those of real films by about 2 eV either way. Silica's is 9.9 eV against a measured 8.9 (Afanas'ev and Stesmans, 2000)."], "why_null": "On silicon, melts by this potential put the conduction edges of Al₂O₃, AlN and ZrO₂ 0.9 to 1.7 eV below those from internal photoemission, so such melts' barriers are left null where the cations are mostly Al or mostly Zr.", "against_photoemission": "This very pair wasn't compared. In the check's Al₂O₃ on Si, the insulator's conduction edge over the channel's valence edge is 1.37 eV below the median of 4 series of measurements (whose values span 0.6 eV), and the barrier for holes is 1.87 eV above the median of 6 series of measurements (whose values span 1.0 eV). Nitrogen moves the valence edge, and this design may miss by another amount.", "this_stack": {"electron_barrier_ev": null, "hole_barrier_ev": null, "r2scan_gap_at_one_k_point_ev": 0.678}, "mean_of_all_stacks": {"electron_barrier_ev": null, "hole_barrier_ev": null, "percent_with_a_gap": 60.0}, "partly_crystallised": false, "strongest_bragg_peak_of_the_cations": 0.261, "mean_atom_of_the_channel_faces": {"bonds_to_insulator_anions": 1.938, "bonds_to_insulator_cations": 0.0, "bonds_along_the_face": 0.0, "share_with_under_four_bonds": 0.125}, "largest_force_left_ev_angstrom": 0.12, "quench_ps": 13.8, "structure_from_learned_potential": {"lattice_angstrom": [[10.88, 0.0, 0.0], [0.0, 10.88, 0.0], [0.0, 0.0, 31.328]], "sites_fractional": [["Si", 0.9962, 0.0039, 0.426], ["Si", 0.1996, 0.2126, 0.4431], ["Si", 0.0271, 0.5242, 0.4384], ["Si", 0.2325, 0.7341, 0.4238], ["Si", 0.5363, 0.036, 0.4193], ["Si", 0.7234, 0.2443, 0.4326], ["Si", 0.4888, 0.5035, 0.4362], ["Si", 0.7999, 0.7955, 0.454], ["Si", 0.1196, 0.3687, 0.395], ["Si", 0.361, 0.1323, 0.3948], ["Si", 0.1213, 0.8775, 0.3849], ["Si", 0.3733, 0.6171, 0.3863], ["Si", 0.6223, 0.3897, 0.3909], ["Si", 0.8657, 0.1336, 0.3891], ["Si", 0.6415, 0.8648, 0.3971], ["Si", 0.8741, 0.637, 0.3994], ["Si", 0.9982, 0.2527, 0.3475], ["Si", 0.2538, 0.003, 0.3466], ["Si", 0.9937, 0.7454, 0.3473], ["Si", 0.2441, 0.491, 0.347], ["Si", 0.4977, 0.2545, 0.3494], ["Si", 0.7465, 0.9985, 0.3479], ["Si", 0.5047, 0.7515, 0.3492], ["Si", 0.7558, 0.5091, 0.35], ["Si", 0.125, 0.125, 0.3039], ["Si", 0.375, 0.375, 0.3039], ["Si", 0.125, 0.625, 0.3039], ["Si", 0.375, 0.875, 0.3039], ["Si", 0.625, 0.125, 0.3039], ["Si", 0.875, 0.375, 0.3039], ["Si", 0.625, 0.625, 0.3039], ["Si", 0.875, 0.875, 0.3039], ["Si", 0.0, 0.0, 0.2605], ["Si", 0.25, 0.25, 0.2605], ["Si", 0.0, 0.5, 0.2605], ["Si", 0.25, 0.75, 0.2605], ["Si", 0.5, 0.0, 0.2605], ["Si", 0.75, 0.25, 0.2605], ["Si", 0.5, 0.5, 0.2605], ["Si", 0.75, 0.75, 0.2605], ["Si", 0.125, 0.375, 0.217], ["Si", 0.375, 0.125, 0.217], ["Si", 0.125, 0.875, 0.217], ["Si", 0.375, 0.625, 0.217], ["Si", 0.625, 0.375, 0.217], ["Si", 0.875, 0.125, 0.217], ["Si", 0.625, 0.875, 0.217], ["Si", 0.875, 0.625, 0.217], ["Si", 0.0, 0.25, 0.1736], ["Si", 0.25, 0.0, 0.1736], ["Si", 0.0, 0.75, 0.1736], ["Si", 0.25, 0.5, 0.1736], ["Si", 0.5, 0.25, 0.1736], ["Si", 0.75, 0.0, 0.1736], ["Si", 0.5, 0.75, 0.1736], ["Si", 0.75, 0.5, 0.1736], ["Si", 0.125, 0.125, 0.1302], ["Si", 0.375, 0.375, 0.1302], ["Si", 0.125, 0.625, 0.1302], ["Si", 0.375, 0.875, 0.1302], ["Si", 0.625, 0.125, 0.1302], ["Si", 0.875, 0.375, 0.1302], ["Si", 0.625, 0.625, 0.1302], ["Si", 0.875, 0.875, 0.1302], ["Si", 0.0002, 0.9961, 0.0861], ["Si", 0.2548, 0.2488, 0.0854], ["Si", 0.0009, 0.4924, 0.0839], ["Si", 0.2483, 0.752, 0.0905], ["Si", 0.5052, 0.9975, 0.0871], ["Si", 0.7596, 0.2462, 0.0844], ["Si", 0.5008, 0.5008, 0.0866], ["Si", 0.749, 0.7489, 0.0838], ["Si", 0.1268, 0.3606, 0.0385], ["Si", 0.3932, 0.1301, 0.0437], ["Si", 0.1341, 0.8729, 0.0449], ["Si", 0.3712, 0.6348, 0.0475], ["Si", 0.6327, 0.3802, 0.0441], ["Si", 0.8823, 0.1117, 0.0378], ["Si", 0.619, 0.8738, 0.0398], ["Si", 0.8746, 0.6209, 0.0403], ["Si", 0.05, 0.1889, 0.9937], ["Si", 0.2693, 0.999, 0.0045], ["Si", 0.033, 0.7222, 0.0032], ["Si", 0.2391, 0.5203, 0.0047], ["Si", 0.5426, 0.2361, 0.9983], ["Si", 0.7265, 0.009, 0.9933], ["Si", 0.4599, 0.7754, 0.9979], ["Si", 0.7593, 0.4859, 0.9937], ["O", 0.239, 0.2602, 0.4898], ["Al", 0.3161, 0.8127, 0.7587], ["Ta", 0.1537, 0.6672, 0.8281], ["Al", 0.382, 0.1053, 0.6629], ["N", 0.9729, 0.0701, 0.7506], ["O", 0.7361, 0.4825, 0.8448], ["N", 0.1896, 0.3169, 0.9024], ["O", 0.225, 0.0144, 0.8998], ["Al", 0.8015, 0.5457, 0.8948], ["Al", 0.4978, 0.8206, 0.6829], ["O", 0.7722, 0.308, 0.4765], ["O", 0.9391, 0.1994, 0.529], ["N", 0.3083, 0.0178, 0.6203], ["O", 0.7767, 0.196, 0.6419], ["O", 0.9906, 0.7779, 0.9585], ["Al", 0.8953, 0.7928, 0.8442], ["N", 0.0315, 0.0939, 0.6076], ["O", 0.4119, 0.1537, 0.7653], ["N", 0.521, 0.3244, 0.9522], ["O", 0.4258, 0.7914, 0.6337], ["N", 0.8731, 0.5645, 0.6573], ["N", 0.6303, 0.1217, 0.9729], ["O", 0.4338, 0.3392, 0.5568], ["N", 0.514, 0.518, 0.7922], ["Ta", 0.7735, 0.8693, 0.5889], ["O", 0.6081, 0.4372, 0.6293], ["Al", 0.7374, 0.2942, 0.8449], ["N", 0.4699, 0.9826, 0.6967], ["O", 0.4974, 0.6716, 0.9621], ["Al", 0.876, 0.8311, 0.9273], ["N", 0.1575, 0.7979, 0.6233], ["N", 0.4338, 0.4926, 0.8864], ["Al", 0.8732, 0.3082, 0.9346], ["N", 0.7449, 0.6152, 0.7572], ["Ta", 0.0054, 0.1845, 0.8016], ["O", 0.7504, 0.4009, 0.7006], ["Al", 0.3029, 0.2699, 0.7554], ["N", 0.3745, 0.724, 0.7113], ["O", 0.6026, 0.8901, 0.5927], ["O", 0.9929, 0.2095, 0.9459], ["N", 0.2843, 0.5279, 0.523], ["O", 0.8992, 0.3584, 0.5933], ["O", 0.168, 0.8116, 0.8554], ["N", 0.3619, 0.8245, 0.5429], ["O", 0.3949, 0.1393, 0.9211], ["N", 0.9969, 0.2839, 0.6789], ["Al", 0.6605, 0.5917, 0.8079], ["Ta", 0.6437, 0.2737, 0.6645], ["O", 0.7871, 0.4937, 0.5439], ["O", 0.2903, 0.7961, 0.467], ["O", 0.8481, 0.3692, 0.9849], ["Ta", 0.5928, 0.1812, 0.9111], ["O", 0.1532, 0.615, 0.6825], ["O", 0.8152, 0.9057, 0.6445], ["O", 0.8028, 0.0155, 0.5572], ["N", 0.9333, 0.7836, 0.7183], ["Al", 0.1148, 0.5664, 0.5254], ["O", 0.0962, 0.1019, 0.448], ["Al", 0.9095, 0.6573, 0.7618], ["O", 0.7256, 0.9778, 0.7308], ["O", 0.8214, 0.1823, 0.8078], ["O", 0.0736, 0.0779, 0.8385], ["N", 0.7581, 0.2396, 0.9], ["Al", 0.2295, 0.1703, 0.9252], ["Ta", 0.5397, 0.0573, 0.7454], ["O", 0.0172, 0.4893, 0.4891], ["Ta", 0.4597, 0.3944, 0.8345], ["Al", 0.9341, 0.2271, 0.6269], ["Al", 0.7056, 0.6373, 0.537], ["Al", 0.2179, 0.856, 0.5134], ["Al", 0.3418, 0.3733, 0.5068], ["O", 0.2857, 0.6572, 0.7862], ["O", 0.4014, 0.8416, 0.8679], ["N", 0.5079, 0.6265, 0.4685], ["Al", 0.7855, 0.8629, 0.6972], ["O", 0.1326, 0.6323, 0.4406], ["O", 0.6692, 0.2533, 0.5584], ["N", 0.5025, 0.2059, 0.6354], ["N", 0.1808, 0.108, 0.9787], ["O", 0.1269, 0.9823, 0.5256], ["N", 0.5639, 0.0003, 0.888], ["Al", 0.8757, 0.536, 0.5966], ["O", 0.3244, 0.4172, 0.7295], ["O", 0.124, 0.7304, 0.5274], ["O", 0.4752, 0.0703, 0.5516], ["N", 0.569, 0.2662, 0.8488], ["O", 0.2667, 0.1824, 0.698], ["N", 0.7, 0.5261, 0.9422], ["Al", 0.1492, 0.9732, 0.63], ["Al", 0.2758, 0.4553, 0.9074], ["Al", 0.0609, 0.7442, 0.5792], ["O", 0.1001, 0.992, 0.6853], ["O", 0.6112, 0.199, 0.7178], ["O", 0.9555, 0.8991, 0.8836], ["Al", 0.0409, 0.9119, 0.7335], ["O", 0.9062, 0.9101, 0.4546], ["O", 0.3185, 0.3403, 0.8086], ["Ta", 0.705, 0.5803, 0.7], ["O", 0.8476, 0.8898, 0.8051], ["O", 0.9744, 0.5331, 0.7315], ["N", 0.373, 0.8971, 0.9725], ["O", 0.1313, 0.6148, 0.9891], ["Ta", 0.5467, 0.8895, 0.8361], ["O", 0.7765, 0.9253, 0.9539], ["O", 0.3448, 0.5516, 0.6233], ["O", 0.3191, 0.4945, 0.9604], ["O", 0.6228, 0.1331, 0.4451], ["O", 0.0245, 0.5834, 0.5763], ["O", 0.5386, 0.5376, 0.7039], ["N", 0.9859, 0.6734, 0.8135], ["Ta", 0.4777, 0.4806, 0.5934], ["Ta", 0.0879, 0.161, 0.7081], ["Ta", 0.9819, 0.0411, 0.5527], ["N", 0.7522, 0.7543, 0.501], ["Ta", 0.5194, 0.5019, 0.9407], ["O", 0.8307, 0.7078, 0.889], ["Al", 0.5207, 0.2031, 0.5759], ["O", 0.1693, 0.8671, 0.7617], ["O", 0.7804, 0.6856, 0.5866], ["O", 0.4353, 0.3849, 0.4619], ["Al", 0.1025, 0.9523, 0.8718], ["Ta", 0.2774, 0.6947, 0.6514], ["O", 0.6305, 0.7394, 0.8323], ["N", 0.5399, 0.6005, 0.5565], ["O", 0.1636, 0.5388, 0.8703], ["O", 0.004, 0.3403, 0.8282], ["Al", 0.7949, 0.0217, 0.7807], ["Al", 0.9978, 0.6486, 0.6867], ["Ta", 0.8096, 0.3171, 0.5363], ["Ta", 0.4059, 0.5567, 0.7441], ["Ta", 0.3992, 0.9609, 0.9135], ["Al", 0.0653, 0.3961, 0.8758], ["O", 0.654, 0.7586, 0.6874], ["O", 0.6313, 0.0171, 0.8013], ["O", 0.1374, 0.2431, 0.7619], ["O", 0.9551, 0.8603, 0.5721], ["Al", 0.914, 0.4255, 0.6931], ["O", 0.4426, 0.8915, 0.7835], ["Ta", 0.4072, 0.6601, 0.5151], ["Ta", 0.4288, 0.9312, 0.5844], ["O", 0.9291, 0.4421, 0.9035]]}, "structure_after_r2scan": {"lattice_angstrom": [[10.88, 0.0, 0.0], [0.0, 10.88, 0.0], [0.0, 0.0, 31.328]], "sites_fractional": [["Si", 0.9933, 0.002, 0.4266], ["Si", 0.1962, 0.2118, 0.4417], ["Si", 0.0249, 0.523, 0.4373], ["Si", 0.2315, 0.7308, 0.4238], ["Si", 0.5333, 0.0398, 0.4194], ["Si", 0.7241, 0.2425, 0.4308], ["Si", 0.4894, 0.5016, 0.435], ["Si", 0.7932, 0.8008, 0.4559], ["Si", 0.117, 0.3678, 0.3948], ["Si", 0.357, 0.1319, 0.3948], ["Si", 0.1202, 0.8759, 0.386], ["Si", 0.3735, 0.6165, 0.3863], ["Si", 0.6238, 0.3896, 0.3905], ["Si", 0.8657, 0.1308, 0.3886], ["Si", 0.6385, 0.8686, 0.3978], ["Si", 0.8711, 0.6384, 0.4014], ["Si", 0.9975, 0.2515, 0.3471], ["Si", 0.2518, 0.0013, 0.3466], ["Si", 0.9927, 0.7438, 0.3479], ["Si", 0.2433, 0.4908, 0.347], ["Si", 0.4975, 0.2542, 0.3494], ["Si", 0.746, 0.9975, 0.3475], ["Si", 0.5045, 0.7512, 0.349], ["Si", 0.7566, 0.5099, 0.3498], ["Si", 0.125, 0.125, 0.3039], ["Si", 0.375, 0.375, 0.3039], ["Si", 0.125, 0.625, 0.3039], ["Si", 0.375, 0.875, 0.3039], ["Si", 0.625, 0.125, 0.3039], ["Si", 0.875, 0.375, 0.3039], ["Si", 0.625, 0.625, 0.3039], ["Si", 0.875, 0.875, 0.3039], ["Si", 0.0, 0.0, 0.2605], ["Si", 0.25, 0.25, 0.2605], ["Si", 0.0, 0.5, 0.2605], ["Si", 0.25, 0.75, 0.2605], ["Si", 0.5, 0.0, 0.2605], ["Si", 0.75, 0.25, 0.2605], ["Si", 0.5, 0.5, 0.2605], ["Si", 0.75, 0.75, 0.2605], ["Si", 0.125, 0.375, 0.217], ["Si", 0.375, 0.125, 0.217], ["Si", 0.125, 0.875, 0.217], ["Si", 0.375, 0.625, 0.217], ["Si", 0.625, 0.375, 0.217], ["Si", 0.875, 0.125, 0.217], ["Si", 0.625, 0.875, 0.217], ["Si", 0.875, 0.625, 0.217], ["Si", 0.0, 0.25, 0.1736], ["Si", 0.25, 0.0, 0.1736], ["Si", 0.0, 0.75, 0.1736], ["Si", 0.25, 0.5, 0.1736], ["Si", 0.5, 0.25, 0.1736], ["Si", 0.75, 0.0, 0.1736], ["Si", 0.5, 0.75, 0.1736], ["Si", 0.75, 0.5, 0.1736], ["Si", 0.125, 0.125, 0.1302], ["Si", 0.375, 0.375, 0.1302], ["Si", 0.125, 0.625, 0.1302], ["Si", 0.375, 0.875, 0.1302], ["Si", 0.625, 0.125, 0.1302], ["Si", 0.875, 0.375, 0.1302], ["Si", 0.625, 0.625, 0.1302], ["Si", 0.875, 0.875, 0.1302], ["Si", 0.9989, 0.997, 0.0859], ["Si", 0.2538, 0.2496, 0.0856], ["Si", 0.0006, 0.4927, 0.084], ["Si", 0.2469, 0.7532, 0.0904], ["Si", 0.5048, 0.9979, 0.0872], ["Si", 0.759, 0.2477, 0.0844], ["Si", 0.4992, 0.5024, 0.0868], ["Si", 0.7482, 0.7494, 0.084], ["Si", 0.1257, 0.3614, 0.0383], ["Si", 0.3916, 0.1303, 0.0441], ["Si", 0.1317, 0.8735, 0.0444], ["Si", 0.3704, 0.6361, 0.0474], ["Si", 0.6303, 0.3826, 0.0439], ["Si", 0.8806, 0.1139, 0.0373], ["Si", 0.618, 0.8741, 0.0395], ["Si", 0.8738, 0.6217, 0.0403], ["Si", 0.048, 0.1921, 0.9939], ["Si", 0.2675, 0.0005, 0.0051], ["Si", 0.0314, 0.7232, 0.0029], ["Si", 0.237, 0.5226, 0.0055], ["Si", 0.5389, 0.2369, 0.9991], ["Si", 0.7257, 0.0098, 0.9938], ["Si", 0.4583, 0.7764, 0.9979], ["Si", 0.7586, 0.487, 0.9938], ["O", 0.235, 0.2596, 0.4885], ["Al", 0.3105, 0.8117, 0.7584], ["Ta", 0.1482, 0.6707, 0.8277], ["Al", 0.3768, 0.1041, 0.6618], ["N", 0.9672, 0.0711, 0.7501], ["O", 0.7308, 0.4829, 0.8449], ["N", 0.1914, 0.3209, 0.9014], ["O", 0.2175, 0.018, 0.9002], ["Al", 0.7983, 0.5463, 0.8947], ["Al", 0.4935, 0.821, 0.6828], ["O", 0.7732, 0.307, 0.4748], ["O", 0.9353, 0.1999, 0.5296], ["N", 0.3004, 0.0152, 0.6203], ["O", 0.769, 0.1951, 0.6409], ["O", 0.9859, 0.7766, 0.9581], ["Al", 0.8913, 0.7954, 0.8437], ["N", 0.0233, 0.0912, 0.6067], ["O", 0.4055, 0.1561, 0.764], ["N", 0.5185, 0.3248, 0.9526], ["O", 0.419, 0.792, 0.6342], ["N", 0.8722, 0.5643, 0.6555], ["N", 0.6284, 0.1236, 0.9736], ["O", 0.4262, 0.338, 0.5553], ["N", 0.5079, 0.517, 0.7922], ["Ta", 0.7658, 0.8643, 0.5831], ["O", 0.5943, 0.4366, 0.6282], ["Al", 0.7302, 0.2958, 0.8446], ["N", 0.466, 0.9839, 0.696], ["O", 0.4959, 0.675, 0.961], ["Al", 0.8715, 0.8316, 0.9272], ["N", 0.1487, 0.7958, 0.6227], ["N", 0.4315, 0.4945, 0.8864], ["Al", 0.8713, 0.309, 0.9343], ["N", 0.739, 0.6154, 0.7579], ["Ta", 0.9989, 0.1871, 0.8012], ["O", 0.7454, 0.4023, 0.6985], ["Al", 0.2957, 0.2713, 0.754], ["N", 0.3736, 0.7242, 0.7116], ["O", 0.5958, 0.89, 0.591], ["O", 0.994, 0.2129, 0.9453], ["N", 0.2835, 0.5269, 0.5218], ["O", 0.8914, 0.3585, 0.5925], ["O", 0.1605, 0.8149, 0.8552], ["N", 0.3576, 0.8217, 0.5438], ["O", 0.391, 0.1404, 0.921], ["N", 0.9895, 0.2816, 0.6776], ["Al", 0.654, 0.5919, 0.8084], ["Ta", 0.6357, 0.2747, 0.6625], ["O", 0.7803, 0.493, 0.5414], ["O", 0.291, 0.7887, 0.468], ["O", 0.8452, 0.3692, 0.9844], ["Ta", 0.5906, 0.1834, 0.9126], ["O", 0.1522, 0.6249, 0.6869], ["O", 0.8071, 0.8988, 0.6399], ["O", 0.7991, 0.0142, 0.5539], ["N", 0.9252, 0.7845, 0.7169], ["Al", 0.1126, 0.5644, 0.5239], ["O", 0.0928, 0.1009, 0.4483], ["Al", 0.9037, 0.6592, 0.7609], ["O", 0.7226, 0.9814, 0.7284], ["O", 0.8156, 0.187, 0.8066], ["O", 0.0672, 0.0797, 0.8377], ["N", 0.7545, 0.2428, 0.8994], ["Al", 0.2248, 0.1739, 0.9257], ["Ta", 0.5344, 0.0602, 0.7447], ["O", 0.0138, 0.4873, 0.4882], ["Ta", 0.4514, 0.3941, 0.8345], ["Al", 0.9255, 0.2251, 0.6251], ["Al", 0.6965, 0.6354, 0.5357], ["Al", 0.216, 0.8534, 0.5135], ["Al", 0.339, 0.3712, 0.5048], ["O", 0.2809, 0.6567, 0.7859], ["O", 0.3947, 0.8463, 0.8669], ["N", 0.5107, 0.6231, 0.4687], ["Al", 0.7807, 0.8668, 0.6935], ["O", 0.1329, 0.6289, 0.4412], ["O", 0.6634, 0.2519, 0.5566], ["N", 0.4971, 0.2023, 0.6334], ["N", 0.1788, 0.1103, 0.9793], ["O", 0.1261, 0.98, 0.5258], ["N", 0.5585, 0.0021, 0.8875], ["Al", 0.8701, 0.5345, 0.5948], ["O", 0.3215, 0.4166, 0.7276], ["O", 0.1215, 0.7282, 0.5267], ["O", 0.4643, 0.0704, 0.5502], ["N", 0.5626, 0.2678, 0.8487], ["O", 0.2611, 0.1831, 0.6966], ["N", 0.6976, 0.5264, 0.9424], ["Al", 0.1407, 0.9718, 0.6289], ["Al", 0.2736, 0.461, 0.9079], ["Al", 0.0543, 0.7411, 0.5778], ["O", 0.0937, 0.9905, 0.6848], ["O", 0.6012, 0.2036, 0.7164], ["O", 0.9495, 0.9017, 0.8835], ["Al", 0.0337, 0.9119, 0.7331], ["O", 0.9033, 0.9131, 0.4573], ["O", 0.3108, 0.3423, 0.8074], ["Ta", 0.7025, 0.5829, 0.7005], ["O", 0.8445, 0.8918, 0.8042], ["O", 0.965, 0.5343, 0.7301], ["N", 0.3716, 0.8989, 0.9722], ["O", 0.1304, 0.6166, 0.9884], ["Ta", 0.5406, 0.8913, 0.8353], ["O", 0.7739, 0.9277, 0.9538], ["O", 0.3301, 0.5517, 0.6221], ["O", 0.3181, 0.4953, 0.961], ["O", 0.6211, 0.1355, 0.445], ["O", 0.0199, 0.5805, 0.5746], ["O", 0.537, 0.5388, 0.7047], ["N", 0.981, 0.6745, 0.8129], ["Ta", 0.465, 0.4811, 0.5917], ["Ta", 0.082, 0.1604, 0.7064], ["Ta", 0.9778, 0.0394, 0.551], ["N", 0.7448, 0.767, 0.505], ["Ta", 0.5171, 0.5034, 0.941], ["O", 0.8271, 0.7086, 0.8884], ["Al", 0.5142, 0.2031, 0.5736], ["O", 0.1624, 0.8644, 0.7611], ["O", 0.7739, 0.6801, 0.5855], ["O", 0.4347, 0.3836, 0.4608], ["Al", 0.0962, 0.9559, 0.8719], ["Ta", 0.2708, 0.6958, 0.6508], ["O", 0.6239, 0.7407, 0.832], ["N", 0.5323, 0.6006, 0.5566], ["O", 0.1607, 0.5435, 0.8707], ["O", 0.0054, 0.3424, 0.8276], ["Al", 0.7916, 0.0223, 0.7787], ["Al", 0.994, 0.6505, 0.6856], ["Ta", 0.8039, 0.3171, 0.5345], ["Ta", 0.4004, 0.5559, 0.7441], ["Ta", 0.3928, 0.9636, 0.9132], ["Al", 0.0642, 0.3989, 0.8757], ["O", 0.6496, 0.7599, 0.6872], ["O", 0.6276, 0.0171, 0.7996], ["O", 0.1309, 0.2427, 0.7602], ["O", 0.9509, 0.8586, 0.5701], ["Al", 0.9088, 0.4256, 0.6911], ["O", 0.4361, 0.8935, 0.7828], ["Ta", 0.4027, 0.6596, 0.5127], ["Ta", 0.4229, 0.9318, 0.5837], ["O", 0.9263, 0.443, 0.9028]]}, "definitions": "The barrier for holes is the channel's valence edge less the insulator's, and that for electrons is the insulator's conduction edge less the channel's. By our own rule, the glass's valence edge passes over one filled level for every 20 anions, which in oxides usually puts it 0.2 to 0.7 eV under the highest, and with nitrogen can put it further. Its conduction edge passes over up to as many empty levels that are spread over fewer than ten atoms.", "run_times": ["r²SCAN and HSE06 on the channel's crystal in our DFT code (8 atoms): 26 s on 16 vCPUs (Intel Xeon).", "melt, quench and vibrations of the glass with PET-MAD, 6 runs (114 atoms): 4,423 to 4,719 s each on 4 vCPUs (AMD EPYC).", "r²SCAN relaxation of the glass in our DFT code, 6 runs (114 atoms): 211 to 469 s each on 16 vCPUs (AMD EPYC, Intel Xeon).", "levels of the glass in our DFT code, once with HSE06 and twice with dielectric-dependent PBE0, 6 runs (114 atoms): 229 to 441 s each on 16 vCPUs (AMD EPYC, Intel Xeon).", "melt and quench of the insulator on the channel with PET-MAD, 10 runs (229 atoms): 650 to 1,356 s each on 16 vCPUs (AMD EPYC, Intel Xeon).", "r²SCAN relaxation of the stack in our DFT code, 10 runs (229 atoms): 103 to 203 s each on 16 vCPUs (AMD EPYC, Intel Xeon)."]}